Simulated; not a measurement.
{"formula": "NaGeTaO5", "space_group": "C2/c", "property": "dielectric response", "method": {"name": "r²SCAN perturbation theory, at 0 K", "program": "dft", "known_error": "In our tests against measurements, in r²SCAN, electronic permittivities under 5, in transition metals' compounds, were typically 10% off (4 crystals), and static ones from 20 to 40 were 16% off (20, mostly measured at room temperature)."}, "notes": ["The indices and the reflectance, at normal incidence, hold well below the gap and above the vibrations, and the polarisability is by Clausius and Mossotti's relation. A single permittivity is a mean over directions, and the single index and the reflectance follow from the mean electronic permittivity. The principal indices are listed lowest first, and the birefringence is their spread.", "Tensors have x along a and y in the plane of a and b, and a Born tensor is that of the atom at its site's listed position, with a row for each direction of the field. An element's sites are numbered in the structure's order.", "The listed frequencies are harmonic, at Γ and transverse, with each degenerate set given once. Stability away from Γ wasn't calculated.", "The values leave out spin–orbit coupling.", "The remaining notes are on the crystal's structure and ground state.", "In a wide-gap oxide of Ti, V, Nb, Ta, Mo or W, the gap in r²SCAN is typically 0 to 15% below the measured edge of absorption, by our tests."], "values": {"static_permittivity": 37.6, "electronic_permittivity": 3.7, "ionic_permittivity": 33.9, "refractive_index": 1.92, "principal_refractive_indices": [1.866, 1.884, 2.015], "birefringence": 0.15, "reflectance_below_the_gap": 0.1, "electronic_polarisability_Å3_per_formula_unit": 11.6, "static_permittivity_tensor": [[28.7, 0, -27.2], [0, 12.5, 0], [-27.2, 0, 71.7]], "electronic_permittivity_tensor": [[3.52, 0, -0.15], [0, 3.55, 0], [-0.15, 0, 4.02]], "born_charges_e": [{"site": "Na", "mean": 1.14, "tensor": [[1.21, 0, 0.02], [0, 1.16, 0], [0.04, 0, 1.05]]}, {"site": "Ge", "mean": 3.79, "tensor": [[3.56, 0, 1.02], [0, 4.19, 0], [-0.06, 0, 3.62]]}, {"site": "Ta", "mean": 7.12, "tensor": [[6.62, 0.6, -1.39], [1.22, 6.13, -0.26], [-0.21, 0.46, 8.62]]}, {"site": "O1", "mean": -2.97, "tensor": [[-2.0, 0, 1.99], [0, -1.39, 0], [1.92, 0, -5.52]]}, {"site": "O2", "mean": -2.18, "tensor": [[-1.49, 0.32, 0.23], [0.12, -3.1, -0.96], [0.19, -1.1, -1.96]]}, {"site": "O3", "mean": -2.36, "tensor": [[-3.2, -0.93, -1.05], [-1.19, -1.95, -0.59], [-1.04, -0.56, -1.93]]}], "infrared_active_frequencies_cm-1": [59, 83, 105, 121, 158, 184, 184, 227, 230, 238, 242, 252, 270, 330, 376, 394, 414, 461, 468, 525, 698, 714, 754, 865], "permittivity_that_each_adds": [19.6, 0.01, 0.18, 3.3, 1.51, 0.05, 1.1, 0.94, 0.11, 0.1, 2.5, 0.4, 0.12, 0.44, 0.81, 0.45, 0.0, 0.38, 0.0, 0.92, 0.28, 0.43, 0.28, 0.0], "other_optical_frequencies_cm-1": [67, 88, 135, 136, 160, 215, 220, 240, 316, 329, 348, 406, 438, 439, 495, 503, 725, 756, 761, 917, 958], "highest_polar_longitudinal_frequency_cm-1": 909}, "structure": {"cell": {"a": 6.851, "b": 8.914, "c": 7.412, "beta": 114.89}, "sites": [["Na", "4e", 0, 0.3264, 0.25], ["Ge", "4e", 0, 0.6823, 0.25], ["Ta", "4a", 0, 0, 0], ["O", "4e", 0, 0.0665, 0.25], ["O", "8f", 0.0976, 0.2058, 0.6118], ["O", "8f", 0.1957, 0.4391, 0.911]], "relaxed_in": "r²SCAN", "starting_structure": "a measured one from the Crystallography Open Database"}, "ground_state": {"method": "r²SCAN", "program": "dft", "energy_above_hull_meV_per_atom": 0, "magnetic_order": "none"}, "notes_on_the_results": {"notes": ["Of the 33.9 that the ions add to the mean permittivity, 19.6 comes from the vibration at 59 cm⁻¹ (kinetic energy 62% Ta, 19% Ge and 16% O) and 3.30 from that at 121 cm⁻¹ (37% Ta, 30% O, 20% Na and 13% Ge). The polar vibrations' mean frequency, weighted by what each adds and taken over inverse squares, is 75 cm⁻¹.", "The lowest optical vibration's kinetic energy is 62% Ta, 19% Ge and 16% O, and the highest one's 95% O.", "The structure's symmetry forbids piezoelectricity."]}, "run_times": {"this_property": ["r²SCAN DFPT Γ-point phonons, permittivity and Born charges with their ground state (16 atoms, 48 k-points, further k-points of its own for the field's response): 6 s on one H100 GPU."]}}